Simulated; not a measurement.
{"formula": "Mg3Pd", "space_group": "Pmmn", "property": "optical response and colour of a metal", "method": {"name": "r²SCAN", "program": "dft", "known_error": "In our tests on 21 metals, its reflectance near 633 nm missed the measured one by 4 percentage points in the median, but by 19 to 28 in copper, TiN and AuAl₂, and in an earlier test by 38 in VN."}, "notes": ["The spectrum is that of independent particles, without local fields or spin–orbit coupling. The free electrons' damping isn't calculated, but taken as 0.1 eV. The transitions between bands are smeared by 0.1 eV, and their lifetimes, which would smooth peaks and dips, are left out.", "A reflectance is a flat surface's at normal incidence, and the colour is that of its mirror reflection in daylight. They and ε are means over polarisations. The film is free-standing and has that mean ε, and the sunlight is AM1.5G. The sphere is far smaller than the wavelength, and a value for a range is a mean over photon energy. The dip is the lowest clear local minimum from 390 to 750 nm, and its place is only rough.", "The lowest plasmon is taken as the first energy at which ε₁ rises through zero with an ε₂ under 2, or under 5 if that zero is sharp. The strongest peak of energy loss can lie far higher. Over 8 eV ε₁ often grazes zero, so the plasmon can be many eV wide, and another zero could have counted. Its energy hasn't been tested against measurement."], "caution": "The crystal's structure or ground state is in some doubt; see the notes after the results.", "structure": {"origin_choice": 2, "cell": {"a": 4.745, "b": 5.851, "c": 5.239}, "sites": [["Mg", "2a", 0.25, 0.25, 0.1299], ["Mg", "4e", 0.25, 0.5013, 0.6638], ["Pd", "2b", 0.25, 0.75, 0.1761]], "relaxed_in": "r²SCAN", "starting_structure": "a calculated one from the Open Quantum Materials Database"}, "values": {"unscreened_plasma_energy_of_free_electrons_eV": 6.45, "least_unscreened_plasma_energy_over_polarisations_eV": 5.74, "polarisation_of_plasmon_and_onset": "along a", "lowest_plasmon_eV": 11.22, "interband_onset_eV": null, "reflectance_percent": {"450 nm": 63, "550 nm": 70, "633 nm": 68, "650 nm": 68}, "permittivity_at_633_nm": {"ε1": -12, "ε2": 14}, "dip_in_reflectance": {"wavelength_nm": 400, "reflectance_percent": 58}, "interband_ε2": {"0.5 eV": 78, "0.75 eV": 68, "1 eV": 32, "1.25 eV": 17, "1.5 eV": 12, "2 eV": 14, "3 eV": 8.0, "5 eV": 2.6}, "plasmonic_quality_−ε1/ε2_at_633_nm": 0.81, "colour_CIELAB": {"L*": 87, "a*": -2, "b*": 5, "C*": 5}, "sunlight_absorbed_by_an_opaque_piece_percent": 24, "daylight_through_a_10_nm_film_percent": 30, "width_of_hyperbolic_range_eV": 0.0, "absorption_of_a_small_sphere_in_water_um2_per_um3": {"400 to 700 nm": 21, "700 to 1350 nm": 3.2}, "mean_interband_ε2_from_800_to_2500_nm": 39}, "ground_state": {"method": "r²SCAN", "program": "dft", "energy_above_hull_meV_per_atom": 46, "magnetic_order": "none"}, "notes_on_the_results": {"notes": ["The free electrons' plasma energy is 6.45 eV (7.5 along a, 5.7 along b and 6.0 along c). The plasmon is given for light polarised along a, where the crystal conducts best. With the transitions between bands, the lowest plasmon lies at 11.22 eV, where that polarisation's ε₁ rises through zero and ε₂, with the free electrons' part, is 0.74.", "For light polarised along a, the ε₂ of the transitions between bands is already over 1 at 0.3 eV, the lowest energy that is looked at, so no onset is given. A clear window, in which it stays under 1 just above the plasmon, is looked for only where the plasmon lies under 5 eV.", "At 633 nm, by axis, ε is −11 + 12i along a, −16 + 16i along b and −8.3 + 15i along c. Depending on the polarisation, it reflects 69% along a, 73% along b and 62% along c, a contrast of 11 points.", "The absorption of a small sphere of it in water has no strong, clear peak between 0.5 and 5 eV, but rises to 195 μm² per μm³ by 5 eV. The sphere's plasmon needs ε₁ near −3.5 and a small ε₂.", "The remaining notes are on the crystal's structure and ground state.", "Another structure of this formula, a measured one (COD 8102899) in space group P6_3cm, lies 43 meV per atom below the crystal."]}, "run_times": {"this_property": ["r²SCAN single point with independent-particle optics (8 atoms, 420 k-points, 210-point k-mesh for the optics, 103 bands, k·p interpolation between the k-points): 1.7 min on 4 vCPUs (Intel Xeon)."]}}